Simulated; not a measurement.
{"material": "amorphous As₂₉S₇₁", "family": "selector and phase-change alloys", "design": {"base": "S", "second": "As", "second_percent": 29, "third": null, "third_percent": 0, "fourth": null, "fourth_percent": 0}, "nominal_atomic_percent": {"As": 29.0, "S": 71.0}, "method": "A learned potential (a NEP) cooled 6 melts of about 100 atoms (starting temperature 1200 K) at 0.7 K/ps, under 0.3 GPa, and another, PET-MAD, annealed them. r²SCAN+rVV10 then relaxed each glass's atoms and volume at 0 K. The melts were cooled under a load, which was chosen to bring six trial glasses near their measured densities. So fast a quench leaves more disorder than a real glass has, and the composition may really crystallise or unmix. The cells were relaxed in r²SCAN+rVV10 at one k-point, without spin, first by VASP and then more tightly by our DFT code, which moved a cell's atoms by up to 2.21 Å. The density, the neighbours, the spectrum and HSE06's levels are our DFT code's, of the cells as it left them. The moduli, the formation energy and any dielectric constant are VASP's, of the cells as VASP had left them. A cell counts as relaxed if no force is over 0.15 eV/Å. A learned potential proposes how the ions follow a strain or a field, and directions in which it slides are pinned. That can leave one cell's modulus a fifth too high. The moduli are Voigt's averages, an upper bound. Neighbours are counted within 0.4 Å of the sum of their covalent radii but not across four-membered rings, and their means are over the atoms. The mean bond length averages each kind of bond's median. The formation energy is from the elements' crystals and molecules, whose runs had their own cutoff and k-meshes, with no correction. The electrons' responses are plain r²SCAN's. The spectrum is our DFT code's, of independent electrons on a 2×2×2 mesh, with the empty bands raised by HSE06's shift. Tauc's line is fitted where α is 100,000 to 400,000 per cm. The index is at 1550 nm, from that spectrum alone. The index leaves out the defects' absorption, below the Tauc gap or under 0.25 eV in r²SCAN. From that cut up to the foot of the range of Tauc's fit, or to 0.2 eV above the cut if that is higher, ε₂ is capped by a curve of Tauc's form, (1 − cut/E)², which is scaled to meet the spectrum there, so that ε₂ falls to zero with no step. That shape is a choice. The index's standard error holds the cut and the cap still. A nearly gapless cell's index can be a fifth from the others'. The gap between a cell's HSE06 levels is left out where its gap at Γ in r²SCAN+rVV10 is under 0.25 eV, as such a cell may have a lower state with spin.", "check_against_measurements": {"summary": "Against measurements on chalcogenide films and glasses, this method's mean error, and its root-mean-square error in a change, were: density 3% low and 4% (32 cases, and 1 with no value); Young's modulus 14% low and 20% (32 cases); index 7% high and 11% (18 cases); dielectric constant κ 4% high and 24% (8 cases, and 2 with no value); Tauc gap 22% low and 29% (27 cases). Over amorphous materials of all sorts, they were 1% high and 2% for 50 bond lengths, and 1% high and 13% for 53 coordination numbers. Between like materials the Tauc gap did no better than predicting no change. There were too few cases to judge dielectric constant κ. No formation energy or thermal conductivity was compared. The check didn't have the cap on the spectrum, or our DFT code's relaxation, spectra and levels, so the errors with those are untested.", "properties": {"density": {"bar": "met", "least_change_taken_as_resolved": "10%"}, "Young's modulus": {"bar": "missed, with an error in a change of 20%, against a bar of 13% and 44% for predicting no change", "least_change_taken_as_resolved": "22%"}, "refractive index": {"bar": "missed, with an error in a change of 11%, against a bar of 3.5% and 22% for predicting no change", "least_change_taken_as_resolved": "13%"}, "mean bond length": {"bar": "missed, with an error in a change of 2.7% among films, against a bar of 2% and 22% for predicting no change", "least_change_taken_as_resolved": "4%"}, "mean coordination number": {"bar": "missed, with an error in a change of 13% (15% among films), against a bar of 10% and 69% for predicting no change", "least_change_taken_as_resolved": "17%"}}, "failed": {"Tauc gap, between like materials": "an error in a change of 29%, against a bar of 9% and 24% for predicting no change"}}, "density_g_per_cm3": {"mean": 2.754, "standard_error": 0.012, "cells": 6}, "youngs_modulus_gpa": null, "refractive_index": {"mean": 2.328, "standard_error": 0.003, "cells": 6}, "static_dielectric_constant": {"mean": 7.447, "standard_error": 0.492, "cells": 2}, "tauc_gap_ev": {"mean": 2.169, "standard_error": 0.025, "cells": 6}, "mean_coordination": {"mean": 2.28, "standard_error": 0.004, "cells": 6}, "mean_bond_length_angstrom": {"mean": 2.232, "standard_error": 0.001, "cells": 6}, "formation_energy_ev_per_atom": {"mean": -0.016, "standard_error": 0.002, "cells": 6}, "reuss_lower_bound_on_youngs_modulus_gpa": null, "neighbours": {"As": {"S": {"number": 3.011, "median_distance_angstrom": 2.286}}, "S": {"As": {"number": 1.23, "median_distance_angstrom": 2.286}, "S": {"number": 0.751, "median_distance_angstrom": 2.054}}}, "spectrum": {"note": "Near and below the gap it includes the defect states that so fast a quench leaves. There one cell's transition can dominate, and so coarse a mesh can exaggerate it.", "photon_energy_ev": [1.2, 1.7, 2.2, 2.7, 3.2, 3.7, 4.2, 4.7, 5.2], "epsilon_2": [0.292, 0.318, 0.175, 0.957, 2.925, 4.789, 6.093, 6.616, 6.933]}, "each_cells_hse06_gap_between_levels_at_gamma_ev": [2.272, null, 1.109, 2.352, 1.578, null], "hse06_shift_of_the_spectrum_ev": 0.605, "each_cells_refractive_index": [2.315, 2.32, 2.332, 2.33, 2.331, 2.337], "notes_on_the_results": {"why_null": "Values of youngs_modulus_gpa and reuss_lower_bound_on_youngs_modulus_gpa that aren't known to be sound are left out.", "remarks": ["Cell 2 gave no response to a field. As VASP had left it, its gap in r²SCAN is under 0.25 eV, which is too narrow for a finite field.", "Cell 3 gave no ions' response. The learned potential, which proposes the ions' moves, kept sliding into other minima.", "Cell 3 gave no elastic constants. The learned potential, which proposes the ions' moves, kept sliding into other minima.", "HSE06's highest filled and lowest empty levels at Γ may be a defect's.", "HSE06's shift is how much further apart it puts the six levels on each side of the gap, on average, than r²SCAN does.", "Tauc's line is fitted to the cells' mean r²SCAN spectrum of independent electrons, raised by HSE06's shift, where α is 100,000 to 400,000 cm⁻¹.", "The cells that have a spectrum have a mean density of 2.754 g/cm³.", "The index depends on the place and the shape of its cut. With a linear ramp from 0.2 eV below the cut to 0.2 eV above it, in place of the cap, it would be 2.330."]}, "run_times": ["melt and quench on a learned NEP in LAMMPS, and an anneal on PET-MAD-S 1.6, 6 runs (97 to 103 atoms): 1,153 to 1,318 s each on 4 vCPUs (AMD EPYC).", "r²SCAN+rVV10 relaxation in our DFT code, 6 runs (97 to 103 atoms): 82 to 400 s each on 8 vCPUs (AMD EPYC).", "r²SCAN optical spectrum and HSE06 levels in our DFT code, 6 runs (97 to 103 atoms): 65 to 142 s each on 16 vCPUs (AMD EPYC)."]}